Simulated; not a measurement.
{"formula": "Ca3Si2As4", "space_group": "P2_1/c", "property": "surface energy and band edges", "of": {"face": "(1 0 -1)", "termination": "Si, with SiAs at 0.47 Å beneath it as cut"}, "method": {"name": "r²SCAN on a slab, with HSE06 for the band edges that are marked so", "program": "dft", "known_error": "In our tests on ten faces, ionisation energies were on average 0.4 eV off in HSE06 and 0.8 in r²SCAN, and up to 1.1 and 1.7 too low (MgO), and seven faces' affinities 0.3 and 0.4 eV off on average, and up to 0.9 and 1.2; the surface energy is untested."}, "notes": ["The cut breaks 8.4 Ca–As (2.97 to 3.12 Å) and 2.8 Si–As (2.39 to 2.41 Å) bonds per nm², for the two new faces together.", "The slab is bare and stoichiometric. A learned potential (PET-OMat) chose its cut and starting positions, from which r²SCAN relaxed it, with its middle held. A reconstruction may have been missed.", "The remaining notes are on the crystal's structure and ground state.", "The gap in r²SCAN is typically 20 to 30% too narrow, by our tests."], "caution": "The crystal's structure or ground state is in some doubt; see the notes after the results.", "values": {"surface_energy_J_per_m2": 0.55, "ionisation_energy_eV": 4.29, "electron_affinity_eV": 3.17, "ionisation_energy_hse06_eV": 4.46, "electron_affinity_hse06_eV": 3.03, "gap_at_face_eV": 1.12, "tensile_surface_stress_averaged_over_directions_N_per_m": 0.6, "outer_atoms_move_out_from_slab_middle_A": {"Si": -0.92}}, "structure": {"cell": {"a": 7.285, "b": 17.685, "c": 7.149, "beta": 111.63}, "sites": [["Ca", "4e", 0.2192, 0.1838, 0.0128], ["Ca", "4e", 0.2549, 0.0602, 0.5114], ["Ca", "4e", 0.2612, 0.5595, 0.5027], ["Si", "4e", 0.2121, 0.6296, 0.0298], ["Si", "4e", 0.3153, 0.7402, 0.9203], ["As", "4e", 0.0082, 0.5616, 0.7522], ["As", "4e", 0.0385, 0.687, 0.2227], ["As", "4e", 0.4967, 0.1972, 0.7716], ["As", "4e", 0.4977, 0.5678, 0.2417]], "relaxed_in": "r²SCAN", "starting_structure": "a measured one from the Crystallography Open Database", "slab": {"atoms": 108, "thickness_A": 17.9, "surface_cell": {"a": 8.11, "b": 17.68, "gamma": 90.0}}}, "ground_state": {"method": "r²SCAN", "program": "dft", "energy_above_hull_meV_per_atom": 0, "magnetic_order": "none"}, "notes_on_the_results": {"notes": ["Relaxing forms new Si–As bonds of 2.60 Å in place of severed ones.", "The remaining notes are on the crystal's structure and ground state.", "Learned potentials relaxed some other structures of this formula and put them higher, and DFT didn't calculate them, so one may still be lower."]}, "run_times": {"this_property": ["The learned potential PET-OMat, first guess at the structure, which DFT may not use (36 atoms): 10 s on 4 vCPUs (AMD EPYC).", "The learned potential PET-OMat, screening and relaxations of candidate slabs, 4 runs: from 10 s (at most 128 atoms) to 5.5 min (at most 128 atoms, 13 faces) on 16 vCPUs (AMD EPYC), summing to 9.4 min.", "r²SCAN relaxation in a fixed cell, 5 runs (cell with vacuum): from 86 s (36 atoms, 9 k-points, 3 steps) to 19 min (144 atoms, 2 k-points, 5 steps) on 16 vCPUs (AMD EPYC), summing to 30 min.", "r²SCAN relaxation in a fixed cell (216 atoms, 2 k-points, cell with vacuum, 6 steps): 28 min on 32 vCPUs (AMD EPYC).", "r²SCAN single point, 10 runs: from 12 s (36 atoms, 18 k-points) to 11 min (144 atoms, 2 k-points, cell with vacuum) on 16 vCPUs, summing to 23 min.", "r²SCAN single point (36 atoms, 4 k-points, cell with vacuum): 29 s on 4 vCPUs (AMD EPYC).", "r²SCAN single point (216 atoms, 2 k-points, cell with vacuum): 4.5 min on 32 vCPUs (AMD EPYC).", "r²SCAN single point with band energies, 3 runs: from 16 s (36 atoms, 20 k-points, bands at 1 k-point) to 12 min (108 atoms, 6 k-points, bands at 17 k-points, cell with vacuum) on 16 vCPUs (AMD EPYC), summing to 17 min.", "r²SCAN single point with band energies (216 atoms, 2 k-points, bands at 10 k-points, cell with vacuum): 45 min on 32 vCPUs (Intel Xeon).", "r²SCAN single point with band energies (36 atoms, 10 k-points, bands at 1 k-point): 30 s on 4 vCPUs (AMD EPYC).", "HSE06 single point with band energies (36 atoms, 10 k-points, bands at 1 k-point): 4.0 min on 32 vCPUs (AMD EPYC).", "HSE06 single point (72 atoms, 2 k-points, cell with vacuum): 48 min on 32 vCPUs (AMD EPYC).", "HSE06 single point (36 atoms, 4 k-points, cell with vacuum): 19 min on 16 vCPUs (Intel Xeon).", "HSE06 single point, out of memory (144 atoms, 2 k-points, cell with vacuum): 87 s on 16 vCPUs (AMD EPYC).", "Together these used 95 vCPU-hours.", "These runs were for 3 cuts of its faces together."]}}